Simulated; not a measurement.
{"material": "amorphous SiO₂/largely crystalline HfO₂ with an oxide layer of 50% Al and 50% Dy", "family": "dipole layers between amorphous silica and largely crystalline hafnia", "design": {"dopant": "Al", "codopant": "Dy", "share": 50}, "added_cations_1e14_per_cm2": {"Al": 3.63, "Dy": 3.63}, "method": "Learned potentials made this structure. NEP89 quenched the two films, and PET-MAD relaxed them, and then, with every mass set to 25 u, melted the middle of the stack at 5000 K, held it at 3200 K for 4.5 ps, cooled it to 1400 K in 9 ps and then to 100 K, and relaxed it. r²SCAN in our DFT code at 500 eV (PAW, Γ point, dipole correction) then relaxed it for up to 12 steps, towards 0.12 eV/Å. Atoms tagged 0 stayed where the potentials put them, and those tagged 2 moved as one body. The undoped stacks' and crystalline oxides' values were calculated beforehand in our DFT code, with the same PAW files. A threshold shift is the vacuum step of a blank, which is the same stack with a layer of HfO₂, less this stack's. The learned potential is poor for open 4f shells, so it melted Y in place of Dy, and only the DFT relaxation tells the two apart. There Dy is trivalent, with its 4f electrons held in the core, so their levels are left out of the gap.", "check_against_measurements": "This method missed its check: for six elements, differences between mean shifts were 0.32 V off, where 0.25 was allowed and predicting no change gives 0.44. That supports a large change's direction, and not its size. The other quantities are unchecked. Measured with Al alone, in other stacks: +40 mV for each 10¹⁴/cm² (Suarez-Segovia et al., IEEE Electron Device Letters), and +0.12 V for 0.56 nm of its oxide (Zheng et al., IEEE Transactions on Electron Devices, 2022). Measured with Dy alone, in other stacks: about −0.25 V from a 1 nm cap, of which an unknown share reached the interface (Van Elshocht et al., Journal of Vacuum Science and Technology B 27, 209, 2009).", "limits": "There is no silicon channel, gate metal or fixed charge, and the layer was put at the interface by hand. The potentials have no explicit long-range electrostatics. PET-MAD's energies favour large dipoles more than r²SCAN's do, so it probably exaggerates differences between layers. The slab's free faces can set its gap. The melt's height is fixed by an assumed volume for each oxide, which the added thickness mostly repeats.", "note": "This is one small glass. Its step scatters from glass to glass by 0.6 to 1.2 V, depending on the layer, so only the mean of many is a prediction. A state's shares are as our DFT code divides it among the atoms, and another division would give other shares.", "caution": "Some of these results are doubtful; see the notes after them.", "zero_of_the_shifts": "The blank only adds HfO₂ to HfO₂, which should shift nothing, yet its vacuum step lies 0.26 ± 0.05 V from that of the stack with no layer, for an unknown cause. So the zero of these shifts is unsure by about that much, and those from the blank were mostly more negative than the measured ones. This layer's mean shift is negative from the blank and positive from the stack with no layer, so the calculation doesn't show which way it moves a threshold.", "threshold_shift_of_all_cells_V": {"mean": -0.203, "standard_error": 0.077, "cells": 127, "mean_from_the_stack_with_no_layer": 0.067}, "r2SCAN": {"vacuum_step_hafnia_less_silica_eV": -2.48, "slab_gap_eV": 1.219, "highest_filled_state_shares": {"O": 0.95, "Si": 0.05, "Hf": 0.0, "Al": 0.0, "Dy": 0.0}, "lowest_empty_state_shares": {"O": 0.4, "Si": 0.0, "Hf": 0.59, "Al": 0.0, "Dy": 0.0}, "threshold_shift_V": 0.96, "largest_force_left_eV_per_angstrom": 0.106, "dopants": {"Al": {"effective_coordination_number": 4.19, "oxygen_bond_angstrom": 1.788, "share_of_its_oxygens_on_Si": 0.27, "share_of_its_oxygens_on_Hf": 0.67}, "Dy": {"effective_coordination_number": 4.52, "oxygen_bond_angstrom": 2.243, "share_of_its_oxygens_on_Si": 0.53, "share_of_its_oxygens_on_Hf": 0.41}}, "Si_O_Si_bridges": 42, "oxygens_on_one_Si": 12, "O_O_bonds": 0}, "structure_from_the_learned_potentials": {"cell_angstrom": [10.5, 10.5, 29.0], "elements": "O Si O Si O O O Si O O Si Si O O Si Si O Si O Si O O O O O O Si O O Si Si O Si O O O O O O O O O Si O Si Si Si Si O O O O O O O O Si Si O O O O Si Si O O Si O O O O Si O O Hf O Hf O O O O O O O Hf Hf O Hf O O O O O O O O O O O Hf O Hf O O O Hf Hf O Hf O Hf O O O O Hf O O O O O Hf Hf Hf O Hf O Hf O O O O O Hf Hf O Hf Hf Hf O Hf O Hf O Al Dy O Al Dy O Dy O Al Dy O O O O O Al O O O O", "tags": "10011010111001110001011000111001110010000001100101111000100010110011111012112111111111122212211122222221211122212221212122211111222121122221112211111111111111111111", "positions_angstrom": [[6.336, 1.103, 11.91], [8.084, 5.656, 6.642], [2.458, 1.23, 7.838], [0.344, 1.667, 12.133], [4.112, 6.253, 10.011], [4.621, 7.228, 5.547], [2.453, 2.998, 9.894], [8.967, 0.831, 7.226], [2.6, 0.608, 14.977], [6.755, 9.085, 11.125], [2.872, 3.296, 11.419], [7.81, 8.662, 6.843], [7.625, 8.585, 8.477], [8.178, 7.04, 10.426], [3.062, 6.349, 11.247], [7.828, 8.566, 10.055], [8.011, 5.58, 8.27], [2.859, 3.557, 5.809], [8.404, 7.239, 6.315], [6.322, 10.067, 12.34], [5.014, 1.647, 7.285], [7.378, 9.871, 13.581], [9.593, 2.453, 11.43], [6.356, 9.006, 6.211], [0.539, 3.223, 8.007], [4.599, 8.04, 8.01], [5.924, 2.49, 11.206], [9.171, 4.762, 10.596], [4.809, 9.689, 12.809], [5.016, 5.669, 5.961], [3.93, 6.607, 8.437], [9.229, 9.354, 10.555], [1.232, 7.38, 9.238], [3.636, 7.276, 12.4], [9.648, 1.973, 6.278], [4.716, 5.544, 7.539], [0.601, 0.443, 11.023], [10.43, 6.488, 8.994], [6.643, 5.344, 5.877], [5.637, 10.237, 8.8], [2.336, 6.854, 8.194], [2.965, 3.714, 7.42], [6.07, 1.26, 8.432], [7.073, 3.545, 11.71], [4.244, 8.309, 13.444], [10.417, 3.417, 6.488], [4.815, 8.59, 6.481], [1.921, 9.629, 14.888], [9.85, 0.458, 8.521], [10.328, 1.469, 13.657], [9.087, 8.322, 15.792], [1.748, 2.503, 12.283], [1.705, 7.085, 10.759], [3.967, 4.629, 5.214], [7.546, 1.38, 7.784], [0.984, 8.976, 9.086], [9.894, 7.003, 16.279], [3.644, 0.997, 6.696], [3.87, 9.921, 6.266], [9.304, 4.615, 6.257], [2.723, 4.867, 11.778], [1.226, 3.705, 5.505], [8.969, 5.946, 9.529], [8.688, 3.747, 11.749], [8.76, 9.914, 6.438], [3.258, 1.998, 5.449], [10.48, 10.111, 9.742], [5.691, 9.978, 16.624], [5.988, 2.399, 9.611], [9.022, 4.248, 13.311], [0.868, 9.28, 13.732], [2.073, 2.758, 8.373], [7.064, 8.034, 18.299], [3.251, 8.963, 21.964], [8.549, 3.445, 18.426], [8.627, 7.52, 20.178], [1.498, 7.849, 22.25], [1.438, 7.51, 19.996], [1.594, 10.272, 19.787], [4.916, 2.304, 20.145], [3.24, 8.615, 14.664], [8.378, 5.029, 19.807], [5.16, 10.242, 19.541], [3.239, 4.696, 18.051], [3.331, 0.8, 19.664], [3.231, 6.156, 19.65], [5.078, 5.078, 19.768], [10.249, 10.436, 23.352], [8.498, 4.034, 23.779], [4.997, 4.033, 23.786], [5.431, 7.195, 16.569], [8.5, 1.228, 23.727], [1.501, 9.288, 23.776], [6.738, 2.255, 18.327], [3.305, 2.127, 18.106], [1.544, 4.964, 19.879], [10.248, 8.964, 21.963], [8.498, 9.286, 23.778], [4.998, 6.476, 23.729], [3.25, 5.183, 23.355], [10.246, 1.186, 21.768], [3.251, 10.433, 23.355], [1.496, 6.478, 23.721], [0.95, 6.771, 15.889], [1.495, 1.229, 23.725], [10.234, 0.781, 19.647], [10.245, 6.053, 19.687], [10.294, 2.076, 18.09], [6.749, 10.434, 23.355], [3.251, 3.714, 21.964], [8.497, 2.598, 22.253], [3.323, 9.937, 17.96], [6.745, 3.715, 21.965], [3.25, 1.187, 21.773], [4.999, 9.285, 23.782], [1.448, 3.433, 18.437], [6.743, 6.437, 21.773], [4.932, 7.562, 19.912], [6.746, 8.965, 21.962], [1.517, 2.25, 20.099], [10.248, 6.436, 21.768], [8.497, 7.849, 22.252], [6.747, 5.183, 23.357], [1.545, 8.869, 18.236], [8.6, 2.269, 20.12], [2.463, 5.625, 16.334], [9.204, 5.636, 15.694], [4.96, 8.593, 18.0], [1.502, 4.036, 23.778], [3.25, 6.437, 21.771], [5.002, 1.228, 23.731], [3.034, 7.28, 17.902], [8.5, 6.475, 23.722], [5.019, 3.509, 18.448], [6.783, 6.293, 19.548], [10.25, 3.712, 21.963], [4.999, 7.847, 22.254], [1.5, 2.598, 22.251], [10.25, 5.184, 23.352], [6.769, 4.752, 17.826], [6.727, 0.927, 19.773], [10.255, 4.579, 18.237], [4.998, 2.597, 22.255], [6.747, 1.189, 21.771], [6.76, 3.924, 16.171], [9.424, 8.954, 13.078], [5.222, 3.078, 16.363], [8.687, 8.67, 18.806], [10.151, 3.124, 15.106], [9.876, 7.189, 17.956], [4.144, 1.035, 16.294], [5.572, 7.565, 14.033], [5.276, 6.214, 15.114], [6.978, 8.661, 15.439], [8.325, 3.121, 16.292], [4.419, 2.892, 11.698], [6.679, 5.137, 14.873], [8.276, 10.229, 19.675], [10.157, 9.615, 18.448], [8.293, 5.644, 14.173], [3.738, 5.5, 14.949], [8.416, 7.167, 13.444], [1.308, 9.323, 16.356], [1.446, 3.859, 16.279]]}, "structure_after_r2SCAN": {"cell_angstrom": [10.5, 10.5, 29.0], "elements": "O Si O Si O O O Si O O Si Si O O Si Si O Si O Si O O O O O O Si O O Si Si O Si O O O O O O O O O Si O Si Si Si Si O O O O O O O O Si Si O O O O Si Si O O Si O O O O Si O O Hf O Hf O O O O O O O Hf Hf O Hf O O O O O O O O O O O Hf O Hf O O O Hf Hf O Hf O Hf O O O O Hf O O O O O Hf Hf Hf O Hf O Hf O O O O O Hf Hf O Hf Hf Hf O Hf O Hf O Al Dy O Al Dy O Dy O Al Dy O O O O O Al O O O O", "tags": "10011010111001110001011000111001110010000001100101111000100010110011111012112111111111122212211122222221211122212221212122211111222121122221112211111111111111111111", "positions_angstrom": [[6.353, 1.018, 12.031], [8.084, 5.656, 6.642], [2.458, 1.23, 7.838], [0.421, 1.557, 11.968], [4.102, 6.206, 9.995], [4.621, 7.228, 5.547], [2.466, 3.027, 9.898], [8.967, 0.831, 7.226], [2.628, 0.186, 15.0], [6.756, 9.013, 11.17], [2.915, 3.292, 11.422], [7.81, 8.662, 6.843], [7.625, 8.585, 8.477], [8.261, 7.068, 10.454], [3.073, 6.348, 11.232], [7.809, 8.582, 10.039], [8.011, 5.58, 8.27], [2.859, 3.557, 5.809], [8.404, 7.239, 6.315], [6.514, 9.981, 12.438], [5.014, 1.647, 7.285], [7.718, 9.675, 13.511], [9.683, 2.302, 11.194], [6.356, 9.006, 6.211], [0.539, 3.223, 8.007], [4.599, 8.04, 8.01], [5.956, 2.389, 11.238], [9.173, 4.701, 10.502], [5.122, 9.558, 13.207], [5.016, 5.669, 5.961], [3.93, 6.607, 8.437], [9.231, 9.386, 10.525], [1.232, 7.378, 9.224], [3.675, 7.395, 12.275], [9.648, 1.973, 6.278], [4.716, 5.544, 7.539], [0.766, 0.347, 10.915], [10.43, 6.488, 8.994], [6.643, 5.344, 5.877], [5.637, 10.237, 8.8], [2.336, 6.854, 8.194], [2.965, 3.714, 7.42], [6.07, 1.26, 8.432], [7.168, 3.402, 11.706], [4.468, 8.075, 13.466], [10.417, 3.417, 6.488], [4.815, 8.59, 6.481], [2.041, 9.18, 14.906], [9.85, 0.458, 8.521], [10.384, 1.133, 13.418], [9.219, 7.632, 16.216], [1.746, 2.501, 12.267], [1.682, 7.047, 10.758], [3.967, 4.629, 5.214], [7.546, 1.38, 7.784], [0.984, 8.976, 9.086], [10.244, 6.346, 16.213], [3.644, 0.997, 6.696], [3.87, 9.921, 6.266], [9.304, 4.615, 6.257], [2.791, 4.867, 11.823], [1.226, 3.705, 5.505], [8.975, 5.946, 9.51], [8.78, 3.582, 11.58], [8.76, 9.914, 6.438], [3.258, 1.998, 5.449], [10.495, 10.102, 9.686], [6.074, 9.324, 16.555], [6.013, 2.372, 9.652], [9.289, 4.023, 13.087], [0.995, 8.828, 13.734], [2.073, 2.758, 8.373], [7.333, 7.111, 18.203], [3.626, 8.032, 21.735], [8.902, 2.57, 18.19], [8.991, 6.638, 19.948], [1.874, 6.918, 22.021], [1.856, 6.609, 19.816], [2.002, 9.427, 19.621], [5.275, 1.454, 19.903], [3.478, 8.283, 14.725], [8.729, 4.111, 19.585], [5.509, 9.391, 19.394], [3.611, 3.901, 17.788], [3.703, -0.018, 19.407], [3.603, 5.294, 19.432], [5.417, 4.19, 19.583], [10.625, 9.505, 23.124], [8.873, 3.102, 23.55], [5.372, 3.102, 23.557], [5.802, 6.646, 16.254], [8.876, 0.296, 23.499], [1.877, 8.356, 23.547], [7.091, 1.471, 18.086], [3.707, 1.322, 17.82], [1.913, 4.068, 19.615], [10.624, 8.032, 21.734], [8.873, 8.354, 23.55], [5.374, 5.545, 23.5], [3.626, 4.252, 23.126], [10.621, 0.255, 21.539], [3.626, 9.501, 23.126], [1.871, 5.546, 23.492], [1.305, 6.203, 15.773], [1.87, 0.298, 23.496], [10.585, -0.104, 19.419], [10.593, 5.126, 19.498], [10.626, 1.208, 17.877], [7.125, 9.503, 23.126], [3.627, 2.782, 21.735], [8.873, 1.666, 22.024], [3.686, 9.134, 17.75], [7.12, 2.783, 21.736], [3.626, 0.255, 21.544], [5.375, 8.353, 23.553], [1.81, 2.588, 18.158], [7.119, 5.506, 21.544], [5.249, 6.684, 19.729], [7.122, 8.034, 21.734], [1.905, 1.392, 19.837], [10.624, 5.504, 21.539], [8.873, 6.918, 22.023], [7.123, 4.251, 23.128], [1.954, 8.035, 18.101], [8.947, 1.355, 19.903], [2.813, 4.97, 16.154], [9.596, 5.059, 15.449], [5.339, 7.831, 17.831], [1.877, 3.104, 23.549], [3.626, 5.505, 21.542], [5.378, 0.296, 23.502], [3.426, 6.468, 17.687], [8.876, 5.543, 23.494], [5.372, 2.698, 18.197], [7.127, 5.415, 19.352], [10.625, 2.78, 21.734], [5.374, 6.915, 22.025], [1.876, 1.666, 22.022], [10.625, 4.252, 23.123], [7.055, 4.034, 17.608], [7.076, 0.096, 19.512], [10.596, 3.697, 17.998], [5.373, 1.665, 22.026], [7.123, 0.257, 21.542], [7.072, 3.344, 15.923], [9.66, 8.74, 12.787], [5.603, 2.37, 16.084], [9.024, 7.75, 18.46], [10.429, 2.792, 14.869], [10.314, 6.264, 17.853], [4.504, 0.318, 15.951], [5.756, 7.128, 13.774], [5.566, 5.712, 14.811], [7.336, 8.148, 15.226], [8.64, 2.534, 16.05], [4.448, 2.828, 11.728], [7.003, 4.661, 14.681], [8.546, 9.38, 19.181], [10.577, 8.626, 18.491], [8.574, 5.318, 14.039], [4.053, 4.933, 14.728], [8.662, 6.985, 13.601], [1.452, 8.755, 16.338], [1.77, 3.243, 16.04]]}, "notes_on_the_results": {"known_limit": "Where our DFT code holds a lanthanide's 4f shell in the core, it uses pslibrary's PAW files with an added f projector. That projector was set by agreement with VASP, so a repeat in VASP isn't wholly independent. "}, "run_times": ["melt and quench of 2 cells with the learned potential PET-MAD, 64 runs (164 atoms): 2,225 to 6,183 s each on 4 vCPUs (AMD EPYC, Intel Xeon).", "r²SCAN relaxation in our DFT code, 128 runs (164 atoms): 113 to 864 s each on 16 vCPUs (AMD EPYC, Intel Xeon).", "HSE06 single point in our DFT code, 4 runs (164 atoms): 510 to 821 s each on 16 vCPUs (AMD EPYC, Intel Xeon)."]}